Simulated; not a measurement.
{"formula": "Ni2CoTi3(PO4)6", "space_group": "P1", "property": "relaxed structure and formation energy", "method": {"name": "r²SCAN+U (U = 2.4 eV on Ni, 2.3 eV on Co and 1.4 eV on Ti)", "program": "dft", "known_error": "On oxides and halides with a U in our tests, it missed measured formation enthalpies by 0.03 eV per atom and volumes by 1% on average. Its competing phases and elements may have used any of our builds. Put on one zero, their energies agreed within 0.13 meV per atom in nine of ten, but about one magnetic run in fifty ended in another state."}, "notes": ["A learned potential took the relaxation's first steps, and DFT finished it. No distortion of lower symmetry was looked for, except any that an order of spins or orbitals brings, so the crystal may be unstable against one.", "The hull is built from a list of measured and predicted phases of these elements, in the same method. Most of those were relaxed by a learned potential and then loosely by DFT, which in a few left the potential's cell as it was.", "The energies of the metals with a U, and of O₂, F₂ and Cl₂, each have a shift that is fitted to measured formation enthalpies.", "A label such as Ni1 counts that element's sites, in the structure's order.", "The formation energy is relative to Ni's fitted energy, Co's fitted energy, Ti's fitted energy, black P (measured enthalpies usually start from red P or else from white P, which lies higher) and O₂'s fitted energy.", "In our tests on oxides, the gap in r²SCAN with a U missed measured ones by 0.5 eV on average, and was about as often too wide as too narrow.", "r²SCAN+U can choose the wrong magnetic order, or give one to a crystal that really has none.", "With a U, an order of the d orbitals can distort a crystal far more than it really does."], "caution": "Some of these results are doubtful; see the notes after them.", "values": {"formation_energy_eV_per_atom": -2.516, "energy_above_hull_meV_per_atom": 28, "band_gap_eV": 1.66, "gap_is_direct": false, "least_direct_gap_eV": 1.7, "density_g_per_cm3": 3.43, "volume_Å3_per_atom": 11.97, "magnetic_order": "ferrimagnetic", "kind_of_order_is_decided_in_this_method": false, "net_moment_μB_per_formula_unit": 1.0, "dimensions_of_bonding": 3, "is_polar": true, "nearest_neighbours_Å": {"P–O": 1.48, "Ti–O": 1.86, "Co–O": 1.98, "Ni–O": 2.08}, "neighbours": {"Ni1": "6 O at 2.08 to 2.15 Å [NiO₆ octahedron, angles 73 to 104°]", "Ni2": "6 O at 2.13 to 2.16 Å", "Co": "6 O at 1.98 to 2.12 Å [CoO₆ octahedron, angles 79 to 101°]", "Ti1 and Ti3": "6 O at 1.86 to 2.07 Å [TiO₆ octahedron, uneven bonds, angles 76 to 98°]", "Ti2": "6 O (3 at 1.86 and 3 at 2.01 Å) [TiO₆ octahedron, angles 79 to 97°]", "P1, P2, P3, P4, P5 and P6": "4 O at 1.48 to 1.56 Å", "O1, O4, O8, O12, O13, O16, O17, O20 and O21": "1 P at 1.53 to 1.55 Å and 1 Ti at 1.86 to 1.89 Å (P–O–Ti 154 to 156°)", "O2, O7 and O22": "1 P at 1.51 Å, 1 Ni at 2.08 to 2.09 Å and 1 Co at 2.11 to 2.12 Å", "O3, O6, O10, O11, O14, O15, O18, O19 and O23": "1 P at 1.55 to 1.56 Å, 1 Ti at 2.01 to 2.07 Å and 1 Ni at 2.13 to 2.16 Å", "O5, O9 and O24": "1 P at 1.48 Å and 1 Co at 1.98 to 2.00 Å (P–O–Co 149°)"}, "shortest_distances_of_other_pairs_Å": {"Ni–Co": 2.83, "Ni–Ti": 2.93}, "lowest_mixture_of_other_formulas": [{"formula": "CoTi4(PO4)6", "space_group": "R-3", "share_of_atoms": 0.729, "formation_energy_eV_per_atom": -2.745, "structure_is_from": "the Materials Project"}, {"formula": "Ni3(PO4)2", "space_group": "P2_1/c", "share_of_atoms": 0.241, "formation_energy_eV_per_atom": -1.996, "structure_is_from": "the Materials Project"}, {"formula": "Co3(PO4)2", "space_group": "P2_1/c", "share_of_atoms": 0.03, "formation_energy_eV_per_atom": -2.041, "structure_is_from": "the Materials Project"}], "energy_above_that_mixture_meV_per_atom": 28}, "structure": {"cell": {"a": 8.396, "b": 8.404, "c": 8.407, "alpha": 61.21, "beta": 61.19, "gamma": 61.26}, "sites": [["Ni", "1a", 0, 0, 0], ["Ni", "1a", 0.5001, 0.4987, 0.4994], ["Co", "1a", 0.1414, 0.1375, 0.1374], ["Ti", "1a", 0.3531, 0.3523, 0.3525], ["Ti", "1a", 0.6435, 0.6422, 0.6434], ["Ti", "1a", 0.856, 0.8556, 0.855], ["P", "1a", 0.0459, 0.7449, 0.4539], ["P", "1a", 0.2445, 0.543, 0.9508], ["P", "1a", 0.4544, 0.0442, 0.7449], ["P", "1a", 0.5432, 0.9492, 0.2452], ["P", "1a", 0.7465, 0.4535, 0.0446], ["P", "1a", 0.9503, 0.2447, 0.5424], ["O", "1a", 0, 0.8132, 0.6162], ["O", "1a", 0.045, 0.8991, 0.261], ["O", "1a", 0.0863, 0.7431, 0.9424], ["O", "1a", 0.1155, 0.3126, 0.494], ["O", "1a", 0.1806, 0.3915, 0.9809], ["O", "1a", 0.2445, 0.5858, 0.4412], ["O", "1a", 0.2614, 0.0429, 0.8992], ["O", "1a", 0.3126, 0.4944, 0.1157], ["O", "1a", 0.3918, 0.977, 0.1822], ["O", "1a", 0.4066, 0.5701, 0.7524], ["O", "1a", 0.4417, 0.243, 0.586], ["O", "1a", 0.4934, 0.1151, 0.3124], ["O", "1a", 0.5188, 0.8895, 0.6592], ["O", "1a", 0.5713, 0.7511, 0.4069], ["O", "1a", 0.5877, 0.4399, 0.2435], ["O", "1a", 0.6168, 0.9987, 0.8129], ["O", "1a", 0.6601, 0.5177, 0.8902], ["O", "1a", 0.7429, 0.9424, 0.086], ["O", "1a", 0.7516, 0.4062, 0.5712], ["O", "1a", 0.8136, 0.6168, 0.9985], ["O", "1a", 0.8907, 0.6592, 0.5186], ["O", "1a", 0.9016, 0.2614, 0.0422], ["O", "1a", 0.9425, 0.086, 0.7424], ["O", "1a", 0.9798, 0.1825, 0.3903]], "relaxed_in": "r²SCAN+U (U = 2.4 eV on Ni, 2.3 eV on Co and 1.4 eV on Ti)", "before_relaxation": {"source": "a calculated one from the Materials Project", "space_group": "R3", "cell": {"a": 8.633, "c": 20.651}, "sites": [["Ni", "3a", 0, 0, 0], ["Ni", "3a", 0, 0, 0.4984], ["Co", "3a", 0, 0, 0.1415], ["Ti", "3a", 0, 0, 0.3517], ["Ti", "3a", 0, 0, 0.6425], ["Ti", "3a", 0, 0, 0.8543], ["P", "9b", 0.0373, 0.3698, 0.9126], ["P", "9b", 0.0371, 0.6668, 0.4141], ["O", "9b", 0.0041, 0.8126, 0.8081], ["O", "9b", 0.0048, 0.1919, 0.3073], ["O", "9b", 0.0159, 0.1806, 0.9233], ["O", "9b", 0.0219, 0.8385, 0.4226], ["O", "9b", 0.1308, 0.4596, 0.8516], ["O", "9b", 0.1544, 0.6833, 0.3547], ["O", "9b", 0.1638, 0.6859, 0.736], ["O", "9b", 0.167, 0.4887, 0.2424]]}}, "notes_on_the_results": {"notes": ["The crystal's structure is within 0.1 Å of space group R3.", "The crystal's relaxation began in space group R3 with 36 atoms in the primitive cell, and didn't keep that symmetry.", "Through its 6 O, Ni1 shares faces with 1 Co and 1 Ti, and corners with 6 P. Through its 6 O, Ni2 shares faces with 2 Ti, and corners with 6 P. Through its 6 O, Co shares a face with 1 Ni, and corners with 6 P. Through its 6 O, each Ti shares a face with 1 Ni, and corners with 6 P. Through its 4 O, each P shares corners with 2 Ni, 1 Co and 3 Ti.", "No other structure of this formula was found to lie lower.", "The magnetic order is undecided, since the lowest states are too close to rank with confidence.", "Occupations of the d shells' natural orbitals, out of 1 for each spin, with U = 2.3 eV on Co and 2.4 eV on Ni and 1.4 eV on Ti: Ni1, majority 1.00 × 5 and minority 1.00 × 2, 0.99, 0.10 × 2; Ni2, majority 1.00 × 5 and minority 1.00 × 2, 0.99, 0.11 × 2; Co, majority 1.00 × 3, 0.99 × 2 and minority 0.99 × 2, 0.10 × 2, 0.04; Ti1, 0.27 × 2, 0.18 × 2, 0.15 in both spins. Other sites are left out.", "The electrons with a U may settle in several states, and this is the lowest that a search found in this cell. The orbitals with a U have less symmetry than the starting structure, and the atoms were free to follow.", "The band gap is indirect, from the zone-boundary point k = (0, 0.5, 0.5) to Γ. Both edges of the gap belong to the majority spin. The least direct gap within one spin lies at Γ. Here k is in the reciprocal axes of the conventional cell."]}, "run_times": {"relaxation_and_ground_state": ["The learned potential PET-OMat, first guess at the structure, which DFT may not use (36 atoms): 9 s on 4 vCPUs (Intel Xeon).", "r²SCAN+U single point (36 atoms, 3×3×3 k-mesh, spin-polarised): 2.7 min on 4 vCPUs (Intel Xeon 6975P-C).", "r²SCAN+U search for the lowest filling of the orbitals, 3 runs (36 atoms, spin-polarised, light settings): from 2.3 min (8 k-points) to 14 min (9 k-points) on 4 vCPUs, summing to 27 min.", "r²SCAN+U single point, 19 runs: from 47 s (36 atoms, 3×3×3 k-mesh, spin-polarised, light settings) to 3.3 min (36 atoms, 3×3×3 k-mesh, spin-polarised) on 4 vCPUs, summing to 29 min.", "r²SCAN+U relaxation (36 atoms, 3×3×3 k-mesh, spin-polarised, 6 steps): 4.4 min on 4 vCPUs (Intel Xeon 6975P-C).", "r²SCAN+U relaxation, 5 runs (spin-polarised): from 65 s (36 atoms, 3×3×3 k-mesh, 7 steps) to 7.2 min (72 atoms, 60 k-points, 2 steps) on 16 vCPUs, summing to 17 min.", "r²SCAN+U relaxation, 2 runs (36 atoms, spin-polarised, 2 steps): 8 s (5×5×5 k-mesh) and 8 s (120 k-points) on one H100 GPU.", "r²SCAN+U single point, 26 runs (spin-polarised, light settings): from 25 s (36 atoms, 24 k-points) to 51 s (72 atoms, 12 k-points) on 16 vCPUs (AMD EPYC), summing to 18 min.", "r²SCAN+U single point with band energies, 2 runs (36 atoms, 120 k-points, spin-polarised): 87 s (bands at 22 k-points) and 3.3 min (bands at 121 k-points) on 16 vCPUs (AMD EPYC).", "Together these used 15 vCPU-hours and 17 s of an H100."]}}